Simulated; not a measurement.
{"formula": "Pt3Rh2Se10", "space_group": "P-3m1", "property": "plasma frequency and Fermi velocity", "method": {"name": "r²SCAN+rVV10", "program": "The DFT code and BoltzTraP2 26.3.1", "known_error": "In our tests on 28 metals, its plasma frequencies missed the measured ones by 13% in the median and were mostly too high, most of all in the magnets Fe and FeSn, at 1.7 and 2.6 times the measured."}, "notes": ["BoltzTraP2 interpolated the bands from 1593 irreducible k-points. The sums over the Fermi surface are at 300 K, without spin–orbit coupling. The plasma frequency is Drude's, unscreened. All electrons are taken to have one mean free path λ, which isn't calculated. Correlations that make electrons heavier are left out."], "structure": {"cell": {"a": 3.709, "c": 25.496}, "sites": [["Pt", "1a", 0, 0, 0], ["Pt", "2c", 0, 0, 0.2068], ["Rh", "2c", 0, 0, 0.4021], ["Se", "2d", "1/3", "2/3", 0.0513], ["Se", "2d", "1/3", "2/3", 0.2583], ["Se", "2d", "1/3", "2/3", 0.4524], ["Se", "2d", "1/3", "2/3", 0.6465], ["Se", "2d", "1/3", "2/3", 0.8444]], "relaxed_in": "r²SCAN+rVV10", "starting_structure": "a calculated one from the Materials Project"}, "values": {"plasma_frequency_eV": 1.99, "rms_fermi_velocity_1e5_m_per_s": 3.22, "resistivity_times_mean_free_path_1e-16_ohm_m2": 44.8, "lowest_plasma_frequency_eV": 0.96, "highest_plasma_frequency_eV": 2.34, "resistivity_times_mean_free_path_along_best_axis_1e-16_ohm_m2": 31.9, "resistivity_times_mean_free_path_along_worst_axis_1e-16_ohm_m2": 226}, "ground_state": {"method": "r²SCAN+rVV10", "program": "dft", "energy_above_hull_meV_per_atom": 27, "magnetic_order": "none"}, "notes_on_the_results": {"notes": ["The plasma frequency is 2.34 eV in the ab plane and 0.96 along c, with a root mean square of 1.99. On their own k-mesh, these sums have 0.30 states per eV and atom at the Fermi level.", "The resistivity times λ is 31.9 × 10⁻¹⁶ Ω m² in the ab plane and 226 along c, with a harmonic mean of 44.8."]}, "run_times": {"this_property": ["r²SCAN+rVV10 single point with band energies, 10 runs (15 atoms, 225 k-points): from 17 s (bands at 42 k-points) to 1.9 min (bands at 797 k-points) on 16 vCPUs, summing to 9.9 min.", "BoltzTraP2, band interpolation and Boltzmann transport, 5 runs (15 atoms, 8 bands): from 4 s (42 irreducible k-points) to 21 s (1,593 irreducible k-points) on 4 vCPUs (AMD EPYC), summing to 41 s.", "Together these used 2.7 vCPU-hours."]}}